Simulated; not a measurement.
{"formula": "Ti4CrCo3", "space_group": "P4/mmm", "property": "magnetocrystalline anisotropy and orbital moments", "method": {"name": "r²SCAN with spin–orbit coupling, in the projected form, by second variation, summed by tetrahedra", "program": "dft", "known_error": "On 20 ferromagnetic metals in our tests, given their measured structures and orders, it had the measured easy direction for 16 and the anisotropy constant within a factor of two for 10, but another order can reverse its sign. r²SCAN has no unique form for spins that can tilt. On 60 random magnets with small cells, in the DFT code but with smearing, older PAW data and coarser k-meshes, the spin–orbit part in its multicollinear form, which we trust less, differed from the projected form's by a median of 21%, and had the other sign for 6. In the projected form, second variation came within 10% of self-consistent runs for 56 of the 58 of those that had both."}, "notes": ["The anisotropy is for 0 K, and includes the dipolar energy. We haven't tested the orbital moments against measurements.", "The remaining notes are on the crystal's structure and ground state.", "r²SCAN puts the magnetic metals Cr, Fe and Co too low in energy beside many of their compounds, so one that has been made can seem unstable, most of all where that element is among its competing phases.", "r²SCAN can give a metal moments that are too large, or that the real one lacks, and can choose the wrong order."], "structure": {"cell": {"a": 2.991, "c": 12.133}, "sites": [["Ti", "2g", 0, 0, 0.1293], ["Ti", "2g", 0, 0, 0.3765], ["Cr", "1c", 0.5, 0.5, 0], ["Co", "1d", 0.5, 0.5, 0.5], ["Co", "2h", 0.5, 0.5, 0.2559]], "relaxed_in": "r²SCAN", "starting_structure": "a calculated one from the Alexandria database"}, "values": {"anisotropy_constant_MJ_per_m3": -0.09, "anisotropy_energy_meV_per_magnetic_atom": -0.015, "easy_plane_at_right_angles_to": "c", "direction_is_clear_of_the_k_point_error": true, "spin_magnetisation_T": 0.11, "orbital_moments_μB": {"spins along c": {"Ti1": 0.005, "Ti2": -0.013, "Cr": -0.011, "Co1": 0.043, "Co2": 0.039}, "spins along a": {"Ti1": 0.004, "Ti2": -0.012, "Cr": -0.008, "Co1": 0.043, "Co2": 0.039}}}, "ground_state": {"method": "r²SCAN", "program": "dft", "energy_above_hull_meV_per_atom": 18, "magnetic_order": "ferrimagnetic"}, "notes_on_the_results": {"notes": ["In the calculated order, spins are parallel out to 2.99 Å, and opposed in all of the Co2–Cr pairs at 3.11 Å and in none of the Co1–Co2 pairs at 4.21 Å. An element's sites are numbered as they come in the structure. The real crystal's pattern can be another.", "Spin–orbit coupling is added to the collinear state by second variation. In r²SCAN the spin moments within atomic spheres are Ti1 0.18, Ti2 −0.32, Cr −1.92, Co1 1.43, Co2 1.29 μB. The magnetic atoms are taken to be those of Cr, Co1 and Co2.", "The spins lie in the plane at right angles to c. Along c they cost 0.0152 meV per magnetic atom more, so K = −0.090 MJ/m³, to within about 0.003 from the k-points and how they are summed.", "In meV per magnetic atom, the energy along a less that along c is made of +0.0046 from spin–orbit coupling in second variation with smearing, +0.0003 from removing the smearing and −0.0201 from the dipolar fields between the atoms (without a sample's shape). Half the change in each element's spin–orbit energy is Ti +0.0009, Cr +0.0031, Co +0.0005. That splits what two elements cause together equally between them, and would add up to the first part if second order were exact.", "Orbital moments are means over a site's atoms, projected on orthogonalised (Löwdin) atomic orbitals, in second variation, and positive where parallel to the atom's spin.", "The anisotropy field 2|K|/M would be 2.10 T, but no field, magnetic hardness or energy product is given as a value where μ₀M is under 0.2 T.", "The dipolar part is summed over the spin density of the run without spin–orbit coupling. It leaves out each atom's field on itself, taking an atom to be all the points that lie nearest to it. With touching spheres as the atoms, it would be −0.0195 meV per magnetic atom, in place of −0.0201.", "In its projected form, r²SCAN sees the spin density only along the direction that is being tested, so a tilt of the spins away from that direction has no exchange field.", "The finest k-mesh has 4,056 points. The directions' energies are summed on it by tetrahedra, which have no smearing but converge more slowly with the k-mesh. The density, the spin and orbital moments and the elements' shares have a Gaussian smearing of 0.1 eV. The PAW data and the cutoff, of 561 eV, are the defaults of the DFT code."]}, "run_times": {"this_property": ["r²SCAN single point (8 atoms, 507 k-points, spin-polarised): 18 s on 4 vCPUs (Intel Xeon).", "NumPy and SciPy, dipolar sum over the spin density: 3 s on 4 vCPUs (Intel Xeon).", "r²SCAN single point with force-theorem magnetic anisotropy, continued from the converged state (8 atoms, 507 k-points, 4,056-point k-mesh for the non-self-consistent bands, spin-polarised): 3.1 min on 4 vCPUs (Intel Xeon).", "Together these used 14 vCPU-minutes."]}}